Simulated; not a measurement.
{"formula": "Na3Li3ZnF8", "space_group": "R-3m", "property": "relaxed structure and formation energy", "method": {"name": "r²SCAN", "program": "dft", "known_error": "On oxides and halides in our tests, it missed measured formation enthalpies by 0.07 eV per atom and volumes by 1% on average. Its competing phases and elements may have used any of our builds. Put on one zero, their energies agreed within 0.13 meV per atom in nine of ten, but about one magnetic run in fifty ended in another state."}, "notes": ["A learned potential took the relaxation's first steps, and DFT finished it. No distortion of lower symmetry was looked for, except any that an order of spins or orbitals brings, so the crystal may be unstable against one.", "The hull is built from a list of measured and predicted phases of these elements, in the same method. Most of those were relaxed by a learned potential and then loosely by DFT, which in a few left the potential's cell as it was.", "A label such as F1 counts that element's sites, in the structure's order.", "The formation energy is relative to bcc Na, bcc Li, hcp Zn and F₂ molecules.", "Our list of phases has no other structure of this formula, so none was compared.", "The gap of a halide in r²SCAN is typically 25 to 35% too narrow, by our tests."], "values": {"formation_energy_eV_per_atom": -2.935, "energy_above_hull_meV_per_atom": 46, "cohesive_energy_eV_per_atom": 4.03, "band_gap_eV": 6.23, "gap_is_direct": true, "least_direct_gap_eV": 6.23, "density_g_per_cm3": 3.14, "volume_Å3_per_atom": 10.84, "magnetic_order": "none", "dimensions_of_bonding": 3, "is_polar": false, "nearest_neighbours_Å": {"Zn–F": 2.02, "Li–F": 2.08, "Na–F": 2.26}, "neighbours": {"Na": "6 F (2 at 2.26 and 4 at 2.27 Å) [NaF₆ octahedron, angles 80 to 100°]", "Li": "6 F at 2.08 Å [LiF₆ octahedron, angles 84 to 96°]", "Zn": "6 F at 2.02 Å [ZnF₆ octahedron]", "F1": "3 Li at 2.08 Å and 3 Na at 2.26 Å", "F2": "1 Zn at 2.02 Å, 2 Li at 2.08 Å and 2 Na at 2.27 Å"}, "shortest_distances_of_other_pairs_Å": {"Na–Na": 3.01, "Li–Li": 3.01, "Li–Zn": 3.01, "Na–Li": 3.12, "Na–Zn": 3.12}, "lowest_mixture_of_other_formulas": [{"formula": "Na2ZnF4", "space_group": "Pbam", "share_of_atoms": 0.467, "formation_energy_eV_per_atom": -2.827, "structure_is_by_analogy": true}, {"formula": "LiF", "space_group": "Fm-3m", "share_of_atoms": 0.4, "formation_energy_eV_per_atom": -3.171, "structure_is_from": "the Materials Project"}, {"formula": "NaF", "space_group": "Fm-3m", "share_of_atoms": 0.133, "formation_energy_eV_per_atom": -2.951, "structure_is_from": "the Materials Project"}], "energy_above_that_mixture_meV_per_atom": 46}, "structure": {"cell": {"a": 6.014, "c": 15.578}, "sites": [["Na", "9d", 0.5, 0, 0.5], ["Li", "9e", 0.5, 0, 0], ["Zn", "3a", 0, 0, 0], ["F", "6c", 0, 0, 0.2595], ["F", "18h", 0.1618, 0.8382, 0.0711]], "relaxed_in": "r²SCAN", "before_relaxation": {"source": "a calculated one from the Alexandria database", "space_group": "R-3m", "cell": {"a": 6.142, "c": 15.871}, "sites": [["Na", "9d", 0.5, 0, 0.5], ["Li", "9e", 0.5, 0, 0], ["Zn", "3a", 0, 0, 0], ["F", "6c", 0, 0, 0.259], ["F", "18h", 0.1615, 0.8385, 0.071]]}}, "notes_on_the_results": {"notes": ["Through its 6 F, Na shares edges with 4 Na, 4 Li and 2 Zn, and corners with 6 Li. Through its 6 F, Li shares edges with 4 Na, 4 Li and 2 Zn, and corners with 6 Na. Through its 6 F, Zn shares edges with 6 Na and 6 Li.", "No moments survive from a start with parallel spins.", "The band gap is direct, at Γ. The valence bands are as high at the zone-boundary point k = (0, 0.5, 1), to within 0.01 eV. Here k is in the reciprocal axes of the conventional cell."]}, "run_times": {"relaxation_and_ground_state": ["The learned potential PET-MAD, first guess at the structure, which DFT may not use (15 atoms): 8 s on 4 vCPUs (AMD EPYC).", "r²SCAN single point, 2 runs (15 atoms): 11 s (4×4×4 k-mesh, spin-polarised) and 11 s (6×6×6 k-mesh) on 4 vCPUs (Intel Xeon).", "r²SCAN relaxation (15 atoms, 4×4×4 k-mesh, 4 steps): 10 s on 4 vCPUs (Intel Xeon).", "r²SCAN single point with band energies, 2 runs (15 atoms, 4×4×4 k-mesh): 8 s (bands at 19 k-points) and 12 s (bands at 60 k-points) on 4 vCPUs (Intel Xeon).", "Together these used 4.0 vCPU-minutes."]}}